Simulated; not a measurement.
{"formula": "Cs2RuBr2F4", "space_group": "Fmmm", "property": "magnetic ordering temperature, exchange couplings and magnons", "method": {"name": "r²SCAN+rVV10 fit to collinear orders' energies, with a classical Monte Carlo", "program": "The DFT code and UppASD 6.0.2", "known_error": "On insulators in our tests, it came within a quarter of the measured ordering temperature for 8 of 17, and was mostly too high."}, "notes": ["These values belong to the calculated collinear order, which may well not be the real one, and another order would have others.", "The couplings are from the energies of collinear orders, with the relaxed crystal held. 12 runs were made, in cells of up to 36 atoms. The k-meshes have 24 to 48 points.", "The model leaves out anisotropy, which can hold a collinear order against a small gain.", "The Curie–Weiss temperature is much rougher than an ordering temperature, and can have the wrong sign where couplings compete.", "A coupling's neighbours are the number of such pairs that an atom of its first site has, on average.", "With the same couplings, quantum spins S would have mean-field and Curie–Weiss temperatures (S + 1)/S times as large as these classical ones.", "The remaining notes are on the crystal's structure and ground state.", "Without a U, the gap in r²SCAN+rVV10 of a compound with moments on an open d shell can be several times too narrow.", "r²SCAN+rVV10 can choose the wrong magnetic order, or give one to a crystal that really has none."], "caution": "Some of these results are doubtful; see the notes after them.", "values": {"neel_temperature_K": null, "mean_field_temperature_K": null, "curie_weiss_temperature_K": -13, "model_keeps_the_order": false, "magnon_bandwidth_meV": null, "mean_spins_with_what_they_induce_μB": {"Ru": 2.0}, "chief_couplings": [{"pair": "Ru–Ru", "distance_Å": 6.41, "neighbours": 4, "spins": "opposed", "J_meV": -0.65}, {"pair": "Ru–Ru", "distance_Å": 6.69, "neighbours": 4, "spins": "parallel", "J_meV": -0.05}, {"pair": "Ru–Ru", "distance_Å": 7.11, "neighbours": 4, "spins": "opposed", "J_meV": -0.02}, {"pair": "Ru–Ru", "distance_Å": 8.39, "neighbours": 2, "spins": "parallel", "J_meV": -0.24}]}, "structure": {"cell": {"a": 8.392, "b": 9.699, "c": 10.412}, "sites": [["Cs", "8f", 0.25, 0.25, 0.25], ["Ru", "4a", 0, 0, 0], ["Br", "8g", 0.2962, 0, 0], ["F", "8h", 0, 0.1954, 0], ["F", "8i", 0, 0, 0.1886]], "relaxed_in": "r²SCAN+rVV10", "starting_structure": "a calculated one from the Alexandria database"}, "ground_state": {"method": "r²SCAN+rVV10", "program": "dft", "energy_above_hull_meV_per_atom": 30, "magnetic_order": "antiferromagnetic"}, "notes_on_the_results": {"notes": ["They are fitted to E = −Σ J e·e over pairs of unit vectors, so a positive J favours parallel spins. There are 4 couplings, out to 8.4 Å, which take in those of longer bonds. The fit misses the energies by 0.02 meV per spin, where those energies span 2.8 meV per spin. One of the orders lies 0.12 meV per spin below the calculated order.", "All of one atom's couplings add up to: Ru +2.00 meV. In such a sum each counts as positive where it favours this order. In the model, parallel spins lie 2.7 meV per spin above this order, with the structure held.", "Cooled in UppASD, the model ends in another collinear order, 0.12 meV per spin below this order. That gain is 10.4% of the cooled state's energy. In that state the Ru–Ru pairs at 6.69 Å that are parallel in this order have a mean cosine of −1.00, and the Ru–Ru pairs at 7.11 Å that are opposed in this order have a mean cosine of +1.00.", "In a classical Monte Carlo (UppASD) the cooled state orders at 4.6 K, against 8.6 K in mean field. Since that state isn't the collinear order that was calculated, neither of its temperatures is given as a value.", "The remaining notes are on the crystal's structure and ground state.", "The crystal's relaxation began in space group I4/mmm with 9 atoms in the primitive cell, and didn't keep that symmetry.", "The ground state leaves out spin–orbit coupling, which is strong on Ru, and can change or remove the moments, and with them the order and any gap."]}, "run_times": {"this_property": ["r²SCAN+rVV10 single point, 12 runs (spin-polarised): from 10 s (18 atoms, 48 k-points) to 39 s (36 atoms, 30 k-points) on 16 vCPUs (Intel Xeon), summing to 4.6 min.", "UppASD, classical Heisenberg Monte Carlo temperature scan with the model's ground state (2 spins and 14 couplings per cell, supercells of some thousands of spins): 27 s on 16 vCPUs (AMD EPYC).", "Together these used 81 vCPU-minutes."]}}